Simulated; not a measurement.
{"material": "amorphous Ga₃₀In₁₀Te₆₀", "nominal_atomic_percent": {"Ga": 30.0, "In": 10.0, "Te": 60.0}, "how_its_cells_were_made": "A learned potential (a NEP) cooled 6 melts of about 100 atoms (starting temperature 1200 K) at 0.7 K/ps, under 0.3 GPa, and another, PET-MAD, annealed them. VASP, in r²SCAN+rVV10 without spin, then relaxed each glass's atoms and volume at 0 K. The melts were cooled under a load, which was chosen to bring six trial glasses near their measured densities. So fast a quench leaves more disorder than a real glass has, and the composition may really crystallise or unmix.", "cell": "Number 4 of 6. One cell's values scatter about the glass's.", "atoms_in_the_cell": {"Ga": 30, "In": 10, "Te": 60}, "structure": {"method": "A learned potential's quench, last relaxed in r²SCAN+rVV10 by our DFT code.", "cubic_cell_side_angstrom": 14.967, "positions_angstrom": {"Ga": [[7.37, 4.32, 11.67], [12.56, 2.84, 13.52], [11.88, 6.52, 5.9], [13.64, 14.89, 6.34], [7.74, 10.18, 0.42], [3.29, 1.31, 3.19], [9.95, 10.83, 9.58], [3.52, 5.15, 12.88], [8.94, 5.87, 4.15], [1.49, 10.67, 11.87], [4.0, 10.5, 6.47], [5.0, 7.9, 4.57], [8.32, 5.22, 7.47], [2.81, 7.37, 6.9], [1.28, 7.45, 14.55], [12.82, 3.54, 7.49], [11.54, 3.65, 2.45], [9.03, 9.56, 12.38], [14.37, 13.99, 12.52], [7.07, 11.19, 3.86], [7.43, 12.27, 11.58], [5.88, 2.34, 14.74], [6.99, 13.13, 7.79], [6.0, 2.27, 8.38], [14.09, 10.87, 0.62], [1.79, 7.59, 10.34], [9.17, 1.62, 14.83], [12.61, 7.67, 2.09], [13.35, 1.12, 9.97], [11.42, 14.96, 3.72]], "In": [[10.61, 12.19, 5.65], [0.32, 13.98, 2.26], [13.93, 11.78, 8.86], [3.98, 0.02, 6.49], [4.89, 0.78, 11.32], [5.46, 13.42, 0.94], [5.23, 8.3, 13.21], [0.86, 8.45, 3.65], [11.5, 5.11, 10.42], [5.86, 3.89, 4.77]], "Te": [[13.47, 2.8, 0.99], [8.7, 9.53, 2.72], [9.34, 7.39, 6.26], [12.98, 8.51, 4.58], [9.68, 1.75, 2.52], [0.28, 11.16, 2.95], [1.54, 13.19, 11.31], [2.78, 6.41, 4.41], [3.68, 9.37, 10.99], [9.04, 11.89, 13.73], [11.14, 12.51, 2.97], [0.28, 12.92, 6.75], [5.36, 8.28, 7.18], [10.96, 14.92, 6.44], [13.86, 0.98, 3.96], [2.95, 14.14, 14.87], [11.66, 10.44, 7.6], [5.0, 13.04, 11.97], [8.84, 5.91, 10.02], [7.12, 0.09, 14.13], [6.88, 0.53, 6.54], [14.79, 1.82, 7.85], [7.42, 1.92, 10.58], [1.68, 1.36, 1.1], [2.1, 5.68, 8.67], [14.72, 9.38, 10.37], [5.18, 10.59, 0.27], [11.16, 2.49, 9.32], [13.42, 13.36, 14.86], [2.88, 13.89, 4.15], [5.34, 5.93, 11.21], [14.89, 6.4, 1.56], [14.68, 1.72, 12.18], [5.71, 2.03, 2.37], [3.81, 6.63, 0.13], [8.01, 11.19, 6.33], [4.43, 12.48, 8.12], [8.91, 13.42, 9.67], [13.13, 6.09, 8.26], [12.71, 4.2, 4.88], [1.02, 5.97, 12.34], [10.76, 1.09, 12.92], [8.83, 3.52, 5.43], [7.95, 7.86, 14.04], [5.74, 4.77, 7.59], [1.42, 10.08, 14.41], [3.51, 1.56, 8.98], [3.23, 2.81, 5.32], [7.88, 4.05, 14.31], [1.54, 9.62, 6.7], [3.67, 2.54, 13.33], [6.5, 6.22, 3.19], [7.07, 13.63, 3.14], [12.52, 13.61, 10.56], [10.44, 6.0, 1.96], [4.51, 10.4, 3.86], [12.13, 5.37, 13.06], [11.35, 9.49, 11.38], [7.48, 9.9, 10.22], [12.04, 9.35, 0.23]]}}, "density": {"method": "The volume that VASP's r²SCAN+rVV10 gave after the learned potential's quench.", "known_error": "It was about 4% under the measured density in 32 chalcogenide glasses and films.", "g_per_cm3": 5.4}, "thermal_conductivity": {"method": "Calculated by the harmonic theory of Allen and Feldman, in r²SCAN+rVV10 without spin, by our plane-wave PAW DFT code. That relaxed the cell's atoms again at its volume, to 0.003 eV/Å, and found its force constants by perturbation theory, at 420 eV and Γ. They were interpolated to 4×4×4 wavevectors. The long-ranged forces of the Born charges are left out in this cell, where the filled and empty levels at that k-point, which may be a defect's, lie within 0.5 eV, and the levels there are smeared by 0.05 eV. A mode's diffusivity sums its couplings to the others by the heat flux, and we gave that sum's delta function a Gaussian's standard deviation of 0.35 meV, which is four spacings of the lower half of the modes. The modes have Bose–Einstein statistics, and the structure is frozen at every temperature. Anharmonicity, the long free paths of sound waves, any electrons' heat and a film's interfaces are left out.", "known_error": "It usually reads low, and it failed its check on changes. For about 35 chalcogenide glasses and films at room temperature, it gave a median of about 0.75 of the measured value, and 0.6 to 1.15 for eight in ten. Most bulk selenides read about 0.7, as did Ge₂Sb₂Te₅, the best-measured film, while one laboratory's films and two Te-rich glasses mostly read high. It followed the changes among bulk Ge–Ga–Se glasses, but among like tellurides it did worse than assuming none. Other temperatures are unchecked, and many such glasses soften or crystallise below 600 K.", "at_300_k_w_per_m_k": 0.147, "along_x_y_and_z_at_300_k_w_per_m_k": [0.129, 0.137, 0.175], "by_temperature_w_per_m_k": {"100 K": 0.136, "150 K": 0.142, "200 K": 0.145, "250 K": 0.146, "300 K": 0.147, "400 K": 0.148, "500 K": 0.148, "600 K": 0.148}}, "run_times": ["r²SCAN+rVV10 relaxation, perturbation theory and Allen–Feldman sums in our DFT code (100 atoms): 4,759 s on 16 vCPUs (AMD EPYC)."]}